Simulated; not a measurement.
{"formula": "Nb4Mo3Mn", "space_group": "P4/mmm", "property": "relaxed structure and formation energy", "method": {"name": "r²SCAN", "program": "dft", "known_error": "On magnetic metals in our tests, it missed measured formation enthalpies by 0.08 eV per atom and volumes by 2% on average. Its competing phases and elements may have used any of our builds. Put on one zero, their energies agreed within 0.13 meV per atom in nine of ten, but about one magnetic run in fifty ended in another state."}, "notes": ["A learned potential took the relaxation's first steps, and DFT finished it. No distortion of lower symmetry was looked for, except any that an order of spins or orbitals brings, so the crystal may be unstable against one.", "The hull is built from a list of measured and predicted phases of these elements, in the same method. Most of those were relaxed by a learned potential and then loosely by DFT, which in a few left the potential's cell as it was.", "In our tests the cohesive energies of 22 transition metals missed by 0.4 eV per atom on average, and a compound carries its elements' errors in proportion.", "The states at the Fermi level are averaged over about 0.1 eV.", "A label such as Nb1 counts that element's sites, in the structure's order.", "The formation energy is relative to bcc Nb, bcc Mo and antiferromagnetic δ-Mn (lower in r²SCAN than its usual form).", "Our list of phases has no other structure of this formula, so none was compared.", "r²SCAN can give a metal moments that are too large, or that the real one lacks, and can choose the wrong order."], "structure": {"cell": {"a": 3.21, "c": 12.733}, "sites": [["Nb", "2g", 0, 0, 0.1265], ["Nb", "2g", 0, 0, 0.3767], ["Mo", "1c", 0.5, 0.5, 0], ["Mo", "2h", 0.5, 0.5, 0.254], ["Mn", "1d", 0.5, 0.5, 0.5]], "relaxed_in": "r²SCAN", "before_relaxation": {"source": "a calculated one from the Alexandria database", "space_group": "P4/mmm", "cell": {"a": 3.2, "c": 12.8}, "sites": [["Nb", "2g", 0, 0, 0.128], ["Nb", "2g", 0, 0, 0.3817], ["Mo", "1c", 0.5, 0.5, 0], ["Mo", "2h", 0.5, 0.5, 0.2548], ["Mn", "1d", 0.5, 0.5, 0.5]]}}, "values": {"formation_energy_eV_per_atom": -0.073, "energy_above_hull_meV_per_atom": 37, "cohesive_energy_eV_per_atom": 5.8, "band_gap_eV": 0.0, "states_at_fermi_level_per_eV_per_atom": 0.61, "unenhanced_sommerfeld_coefficient_mJ_per_K2_per_mol_of_atoms": 1.44, "density_g_per_cm3": 9.04, "volume_Å3_per_atom": 16.4, "magnetic_order": "antiferromagnetic", "kind_of_order_is_decided_in_this_method": true, "net_moment_μB_per_formula_unit": 0.0, "dimensions_of_bonding": 3, "is_polar": false, "nearest_neighbours_Å": {"Nb–Mn": 2.76, "Nb–Mo": 2.76}, "neighbours": {"Nb1": "8 Mo (4 at 2.78 and 4 at 2.79 Å) and 6 Nb (1 at 3.19, 4 at 3.21 and 1 at 3.22 Å)", "Nb2": "4 Mo at 2.76 Å, 4 Mn at 2.76 Å and 6 Nb (1 at 3.14, 1 at 3.19 and 4 at 3.21 Å)", "Mo1": "8 Nb at 2.78 Å and 6 Mo (4 at 3.21 and 2 at 3.23 Å)", "Mo2": "8 Nb (4 at 2.76 and 4 at 2.79 Å), 1 Mn at 3.13 Å and 5 Mo (4 at 3.21 and 1 at 3.23 Å)", "Mn": "8 Nb at 2.76 Å, 2 Mo at 3.13 Å and 4 Mn at 3.21 Å"}, "lowest_mixture_of_other_formulas": [{"formula": "Nb5Mo4", "space_group": "P-3m1", "share_of_atoms": 0.562, "formation_energy_eV_per_atom": -0.125, "structure_is_by_analogy": true}, {"formula": "NbMo", "space_group": "Pm-3m", "share_of_atoms": 0.25, "formation_energy_eV_per_atom": -0.13, "structure_is_from": "OQMD"}, {"formula": "NbMn2", "space_group": "Ama2", "share_of_atoms": 0.188, "formation_energy_eV_per_atom": -0.037}], "energy_above_that_mixture_meV_per_atom": 37}, "run_times": {"relaxation_and_ground_state": ["The learned potential PET-OMat, first guess at the structure, which DFT may not use (8 atoms): 8 s on 4 vCPUs (AMD EPYC).", "r²SCAN single point, 3 runs (spin-polarised): from 16 s (8 atoms, 64 k-points) to 6.8 min (16 atoms, 128 k-points, light settings) on 4 vCPUs (AMD EPYC), summing to 7.5 min.", "r²SCAN relaxation, 4 runs (spin-polarised): from 16 s (16 atoms, 128 k-points, 4 steps) to 33 s (16 atoms, 128 k-points, 6 steps) on 16 vCPUs, summing to 96 s.", "r²SCAN relaxation (8 atoms, 256 k-points, 6 steps): 16 s on 4 vCPUs (AMD EPYC).", "r²SCAN single point, 6 runs: from 8 s (8 atoms, 256 k-points, light settings) to 44 s (16 atoms, 128 k-points, spin-polarised, light settings) on 4 vCPUs (AMD EPYC), summing to 2.1 min.", "r²SCAN single point, 5 runs (spin-polarised): from 11 s (16 atoms, 128 k-points, light settings) to 40 s (32 atoms, 64 k-points, light settings) on 16 vCPUs (AMD EPYC), summing to 1.9 min.", "r²SCAN relaxation (16 atoms, 128 k-points, spin-polarised, 7 steps): 1.7 min on 16 vCPUs (AMD EPYC).", "r²SCAN single point with band energies (16 atoms, 324 k-points, bands at 102 k-points, spin-polarised): 34 s on 16 vCPUs (AMD EPYC).", "Together these used 2.2 vCPU-hours."]}}